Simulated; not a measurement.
{"formula": "WMo4", "space_group": "I4/m", "property": "optical response and colour of a metal", "method": {"name": "r²SCAN", "program": "dft", "known_error": "In our tests on 21 metals, its reflectance near 633 nm missed the measured one by 4 percentage points in the median, but by 19 to 28 in copper, TiN and AuAl₂, and in an earlier test by 38 in VN."}, "notes": ["The spectrum is that of independent particles, without local fields or spin–orbit coupling. The free electrons' damping isn't calculated, but taken as 0.1 eV. The transitions between bands are smeared by 0.1 eV, and their lifetimes, which would smooth peaks and dips, are left out.", "A reflectance is a flat surface's at normal incidence, and the colour is that of its mirror reflection in daylight. They and ε are means over polarisations. The film is free-standing and has that mean ε, and the sunlight is AM1.5G. The sphere is far smaller than the wavelength, and a value for a range is a mean over photon energy.", "The lowest plasmon is taken as the first energy at which ε₁ rises through zero with an ε₂ under 2, or under 5 if that zero is sharp. The strongest peak of energy loss can lie far higher. Over 8 eV ε₁ often grazes zero, so the plasmon can be many eV wide, and another zero could have counted. Its energy hasn't been tested against measurement."], "structure": {"cell": {"a": 7.055, "c": 3.152}, "sites": [["W", "2a", 0, 0, 0], ["Mo", "8h", 0.1999, 0.3996, 0]], "relaxed_in": "r²SCAN", "starting_structure": "a calculated one from the Alexandria database"}, "values": {"unscreened_plasma_energy_of_free_electrons_eV": 7.99, "polarisation_of_plasmon_and_onset": "none, as they are those of the mean ε", "lowest_plasmon_eV": 10.98, "interband_onset_eV": null, "reflectance_percent": {"450 nm": 60, "550 nm": 58, "633 nm": 59, "650 nm": 59}, "permittivity_at_633_nm": {"ε1": 3.9, "ε2": 31}, "interband_ε2": {"0.5 eV": 19, "0.75 eV": 21, "1 eV": 21, "1.25 eV": 19, "1.5 eV": 21, "2 eV": 30, "3 eV": 25, "5 eV": 25}, "colour_CIELAB": {"L*": 81, "a*": 1, "b*": -1, "C*": 1}, "sunlight_absorbed_by_an_opaque_piece_percent": 35, "daylight_through_a_10_nm_film_percent": 14, "width_of_hyperbolic_range_eV": 0.0, "absorption_of_a_small_sphere_in_water_um2_per_um3": {"400 to 700 nm": 9.0, "700 to 1350 nm": 4.8}, "mean_interband_ε2_from_800_to_2500_nm": 20}, "ground_state": {"method": "r²SCAN", "program": "dft", "energy_above_hull_meV_per_atom": 4, "magnetic_order": "none"}, "notes_on_the_results": {"notes": ["The mean ε₁ first rises through zero at 1.50 eV, but with an ε₂ of 23 that is too damped to count as a plasmon. The lowest zero that is sharp, or has little loss, is the plasmon at 10.98 eV.", "Up to 8 eV, the mean ε₂ of the transitions between bands has local peaks of 30 at 2.0 eV and 28 at 4.8 eV. It is already over 1 at 0.3 eV, the lowest energy that is looked at, so no onset is given. A clear window, in which it stays under 1 just above the plasmon, is looked for only where the plasmon lies under 5 eV.", "Between 0.5 and 5 eV, a small sphere of it in water absorbs with its most prominent peak at 1.44 eV, where its cross-section for each volume is 7.0 μm² per μm³ and ε is −2.8 + 22i. By 5 eV that cross-section has risen further, to 19. The sphere's plasmon needs ε₁ near −3.5 and a small ε₂.", "From 3.40 eV to 3.47 eV, ε₁ is negative for one polarisation and positive for another. But to count as hyperbolic it has to be larger in size than ε₂ in both, and no such range is 0.05 eV wide. Within that stretch it comes nearest at 3.44 eV, where ε is 0.20 + 21i across c and −0.23 + 21i along c."]}, "run_times": {"this_property": ["r²SCAN single point with independent-particle optics (5 atoms, 1,029 k-points, 87 bands, k·p interpolation between the k-points): 2.9 min on 4 vCPUs (Intel Xeon)."]}}